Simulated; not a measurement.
{"formula": "K3B6O10Cl", "space_group": "R3m", "property": "formation and cohesive energy", "units": {"formation energy": "eV per atom", "cohesive energy": "eV per atom"}, "notes": ["The measured volume is a single paper's, mostly at room temperature, and other papers' can differ from it by 1 or 2%.", "These energies are for 0 K, without zero-point motion, and without spin–orbit coupling unless their method names it.", "The starting structure is a measured one from the Crystallography Open Database, with 20 atoms in the primitive cell.", "A method without structure_from relaxed the crystal itself. Its time sums all of its runs on this crystal, with any search of magnetic orders. A method with structure_from starts from that ground state, whose runs its time leaves out, and so does one with relaxed_again_from, which then relaxes the crystal by its own method. Runs on elements and free atoms, which many crystals share, are mostly left out too. Machines differ, so like runs' times can differ severalfold. K-points are counted before symmetry."], "calculated": {"the local density approximation": [{"method": "LDA", "program": "our DFT code", "notes": ["Its PAW files were made for PBE, and in tests two programs' LDA formation energies typically differed by 0.01 eV per atom, and by 0.02 in oxides."], "values": {"formation energy": -2.669}, "volume_above_measured_percent": -4.0, "vCPU_hours": 0.054, "longest_run": "Our DFT code, LDA single point with band energies (20 atoms, 54 k-points, bands at 50 k-points): 12 s on 4 vCPUs (AMD EPYC)"}], "GGAs": [{"method": "BLYP", "program": "our DFT code", "values": {"formation energy": -2.478}, "volume_above_measured_percent": 7.4, "vCPU_hours": 0.057, "longest_run": "Our DFT code, BLYP single point (20 atoms, 175 k-points): 12 s on 4 vCPUs (AMD EPYC)"}, {"method": "PBE", "program": "VASP 6.6.1", "values": {"formation energy": -2.374}, "volume_above_measured_percent": 4.7}, {"method": "PBE", "program": "our DFT code", "values": {"formation energy": -2.375}, "volume_above_measured_percent": 4.8, "vCPU_hours": 0.056, "longest_run": "Our DFT code, PBE single point (20 atoms, 175 k-points): 12 s on 4 vCPUs (AMD EPYC)"}, {"method": "PBEsol", "program": "our DFT code", "values": {"formation energy": -2.439}, "volume_above_measured_percent": 0.8, "vCPU_hours": 0.052, "longest_run": "Our DFT code, PBEsol single point (20 atoms, 160 k-points): 11 s on 4 vCPUs (AMD EPYC)"}, {"method": "PBEsol", "program": "VASP 6.6.1", "values": {"formation energy": -2.439}, "volume_above_measured_percent": 0.8}, {"method": "revPBE", "program": "our DFT code", "values": {"formation energy": -2.257}, "volume_above_measured_percent": 8.6, "vCPU_hours": 0.058, "longest_run": "Our DFT code, revPBE relaxation (20 atoms, 54 k-points, 8 steps): 12 s on 4 vCPUs (AMD EPYC)"}, {"method": "RPBE", "program": "our DFT code", "values": {"formation energy": -2.251}, "volume_above_measured_percent": 9.5, "vCPU_hours": 0.059, "longest_run": "Our DFT code, RPBE relaxation (20 atoms, 54 k-points, 9 steps): 14 s on 4 vCPUs (AMD EPYC)"}], "GGAs with dispersion forces": [{"method": "BEEF-vdW", "program": "VASP 6.6.1", "values": {"formation energy": -2.381}, "volume_above_measured_percent": 5.2}, {"method": "optB86b-vdW", "program": "VASP 6.6.1", "values": {"formation energy": -2.506}, "volume_above_measured_percent": 0.7}, {"method": "optB88-vdW", "program": "VASP 6.6.1", "values": {"formation energy": -2.577}, "volume_above_measured_percent": 0.7}, {"method": "PBE+D3", "program": "our DFT code", "values": {"formation energy": -2.42}, "volume_above_measured_percent": 1.6, "vCPU_hours": 0.054, "longest_run": "Our DFT code, PBE+D3 single point (20 atoms, 160 k-points): 12 s on 4 vCPUs (AMD EPYC)"}, {"method": "rev-vdW-DF2", "program": "VASP 6.6.1", "values": {"formation energy": -2.496}, "volume_above_measured_percent": 1.0}, {"method": "revPBE+D3", "program": "our DFT code", "values": {"formation energy": -2.341}, "volume_above_measured_percent": 2.4, "vCPU_hours": 0.057, "longest_run": "Our DFT code, revPBE+D3 single point (20 atoms, 160 k-points): 11 s on 4 vCPUs (AMD EPYC)"}, {"method": "rVV10", "program": "VASP 6.6.1", "values": {"formation energy": -2.494}, "volume_above_measured_percent": 1.5}, {"method": "vdW-DF-cx", "program": "VASP 6.6.1", "values": {"formation energy": -2.457}, "volume_above_measured_percent": 1.0}, {"method": "vdW-DF2", "program": "VASP 6.6.1", "values": {"formation energy": -2.583}, "volume_above_measured_percent": 4.8}, {"method": "vdW-DF3-opt2", "program": "VASP 6.6.1", "values": {"formation energy": -2.523}, "volume_above_measured_percent": 0.1}], "meta-GGAs": [{"method": "LAK", "program": "VASP 6.6.1", "values": {"formation energy": -2.546}, "volume_above_measured_percent": 0.0}, {"method": "MS2", "program": "VASP 6.6.1", "values": {"formation energy": -2.432}, "volume_above_measured_percent": 0.4}, {"method": "revTPSS", "program": "VASP 6.6.1", "notes": ["In our tests this functional took one or more elements, which it isn't run on, to energies that seem too low by over 0.1 eV per atom. A compound could do the same."], "values": {"formation energy": -2.371}, "volume_above_measured_percent": 3.2}, {"method": "r²SCAN", "program": "our DFT code", "values": {"formation energy": -2.561, "cohesive energy": 6.03}, "volume_above_measured_percent": 0.5, "vCPU_hours": 0.088, "longest_run": "Our DFT code, r²SCAN single point (20 atoms, 54 k-points, spin-polarised): 14 s on 4 vCPUs (AMD EPYC)"}, {"method": "r²SCAN", "program": "VASP 6.6.1", "values": {"formation energy": -2.553, "cohesive energy": 6.0}, "volume_above_measured_percent": 0.5}, {"method": "r²SCAN", "program": "ABINIT 10.8.3", "notes": ["With this program's PAW files, the formation energies of some oxides, nitrides and fluorides lay 0.04 to 0.07 eV per atom from another program's in tests."], "values": {"formation energy": -2.552}, "volume_above_measured_percent": 0.9}, {"method": "r²SCAN+D3", "program": "our DFT code", "values": {"formation energy": -2.585}, "volume_above_measured_percent": -0.9, "vCPU_hours": 0.12, "longest_run": "Our DFT code, r²SCAN+D3 single point (20 atoms, 54 k-points, spin-polarised): 14 s on 4 vCPUs (AMD EPYC)"}, {"method": "r²SCAN+D4", "program": "our DFT code", "values": {"formation energy": -2.577}, "volume_above_measured_percent": -0.5, "vCPU_hours": 0.1, "longest_run": "Our DFT code, r²SCAN+D4 single point (20 atoms, 54 k-points, spin-polarised): 14 s on 4 vCPUs (AMD EPYC)"}, {"method": "r²SCAN+rVV10", "program": "our DFT code", "values": {"formation energy": -2.596, "cohesive energy": 6.11}, "volume_above_measured_percent": -1.2, "vCPU_hours": 0.19, "longest_run": "Our DFT code, r²SCAN+rVV10 single point with band energies (20 atoms, 54 k-points, bands at 44 k-points): 27 s on 16 vCPUs (AMD EPYC)"}, {"method": "SCAN", "program": "VASP 6.6.1", "values": {"formation energy": -2.588}, "volume_above_measured_percent": -0.6}], "hybrid functionals": [{"method": "B3LYP", "program": "our DFT code", "values": {"formation energy": -2.593}, "volume_above_measured_percent": 4.0, "vCPU_hours": 0.54, "longest_run": "Our DFT code, B3LYP relaxation (20 atoms, 3×3×3 k-mesh, 6 steps): 67 s on 16 vCPUs (Intel Xeon)"}, {"method": "HSE06", "program": "our DFT code", "values": {"formation energy": -2.477}, "volume_above_measured_percent": 1.8, "vCPU_hours": 0.35, "longest_run": "Our DFT code, HSE06 single point with band energies (20 atoms, 3×3×3 k-mesh, bands at 1 k-point): 33 s on 16 vCPUs (AMD EPYC)"}, {"method": "HSE06", "program": "VASP 6.6.1", "values": {"formation energy": -2.478}, "volume_above_measured_percent": 1.7}, {"method": "HSE06+D3", "program": "our DFT code", "values": {"formation energy": -2.53}, "volume_above_measured_percent": -1.5, "vCPU_hours": 0.58, "longest_run": "Our DFT code, HSE06+D3 relaxation (20 atoms, 3×3×3 k-mesh, 5 steps): 83 s on 16 vCPUs (Intel Xeon)"}, {"method": "HSEsol", "program": "our DFT code", "values": {"formation energy": -2.539}, "volume_above_measured_percent": -1.0, "vCPU_hours": 1.3, "longest_run": "Our DFT code, HSEsol relaxation (20 atoms, 3×3×3 k-mesh, 7 steps): 4.3 min on 16 vCPUs (AMD EPYC)"}, {"method": "PBE0", "program": "our DFT code", "values": {"formation energy": -2.479}, "volume_above_measured_percent": 1.7, "vCPU_hours": 0.33, "longest_run": "Our DFT code, PBE0 relaxation (20 atoms, 3×3×3 k-mesh, 5 steps): 25 s on 16 vCPUs (AMD EPYC)"}, {"method": "r²SCAN0", "program": "our DFT code", "values": {"formation energy": -2.608}, "volume_above_measured_percent": -0.9, "vCPU_hours": 0.31, "longest_run": "Our DFT code, r²SCAN0 relaxation (20 atoms, 3×3×3 k-mesh, 6 steps): 29 s on 16 vCPUs (AMD EPYC)"}, {"method": "r²SCANh", "program": "our DFT code", "values": {"formation energy": -2.58}, "volume_above_measured_percent": 0.0, "vCPU_hours": 0.52, "longest_run": "Our DFT code, r²SCANh relaxation (20 atoms, 3×3×3 k-mesh, 5 steps): 69 s on 16 vCPUs (AMD EPYC)"}]}, "without_a_value": [{"methods": ["AM05 in VASP"], "why": "It ran, and gave no value of this that we count. Its report says: Elemental O couldn't be calculated in AM05, so there is no formation energy."}, {"methods": ["r²SCAN-L in VASP"], "why": "Our set-up doesn't run it."}, {"methods": ["OFR2 in VASP"], "why": "Our set-up doesn't run it."}]}